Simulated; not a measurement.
{"formula": "CsRb4KSb2", "space_group": "P-6m2", "property": "spin–orbit splittings at the band edges", "method": {"name": "r²SCAN with spin–orbit coupling", "program": "dft", "known_error": "In our tests on 11 semiconductors with no atom heavier than tellurium, r²SCAN's split-off energies were typically 5% under the measured ones (in Carrier and Wei, arXiv:cond-mat/0403409), while its gaps are usually too narrow, and its spin splittings have had only one test against measurement (Sakano et al., arXiv:1205.3005)."}, "notes": ["The bands, and so the gap, were made self-consistent with spin–orbit coupling, with no atom moved."], "caution": "The crystal's structure or ground state is in some doubt; see the notes after the results.", "structure": {"cell": {"a": 6.336, "c": 11.086}, "sites": [["Cs", "1a", 0, 0, 0], ["Rb", "2h", "1/3", "2/3", 0.3332], ["Rb", "2i", "2/3", "1/3", 0.1651], ["K", "1b", 0, 0, 0.5], ["Sb", "1c", "1/3", "2/3", 0], ["Sb", "1f", "2/3", "1/3", 0.5]], "relaxed_in": "r²SCAN+rVV10", "starting_structure": "a calculated one from the Open Quantum Materials Database"}, "values": {"r²SCAN_gap_without_the_coupling_eV": 0.28, "r²SCAN_gap_with_the_coupling_eV": 0.22, "valence_top_at": "H", "conduction_bottom_at": "Γ", "valence_spin_splitting_meV": 110, "conduction_spin_splitting_meV": 0, "conduction_spin_splitting_coefficient_α_eV_Å": "under 0.05"}, "ground_state": {"method": "r²SCAN+rVV10", "program": "dft", "energy_above_hull_meV_per_atom": 41, "magnetic_order": "none"}, "notes_on_the_results": {"notes": ["Without the coupling, neither edge is a threefold level that lies clear of the other bands, so no split-off energy is given.", "Spins at the valence edge: the band's two branches lie 109 meV apart, with their spins along [0 0 1]. The edge is a valley away from the k-points at which time reversal makes them meet, so it has no linear coefficient. Of such points the band comes nearest to the edge at M, 70 meV lower, near which its branches part by 2αk, with α of 0.05 eV Å along [0 0 1], under 0.05 along [0 1 0], and next to nothing at right angles to both.", "Spins at the conduction edge: the band's two branches lie within 1 meV of each other. Near Γ they have no splitting that is linear in k, or one with a coefficient under 0.05 eV Å.", "The remaining notes are on the crystal's structure and ground state.", "In r²SCAN+rVV10, a gap as narrow as this crystal's is often half the real one, or less."]}, "run_times": {"this_property": ["r²SCAN single point, 2 runs (8 atoms): 9 s (32 k-points) and 18 s (144 k-points) on 4 vCPUs (Intel Xeon).", "r²SCAN single point with band energies, 3 runs (8 atoms, 75 k-points): from 15 s (bands at 6 k-points) to 53 s (bands at 57 k-points) on 4 vCPUs (Intel Xeon), summing to 89 s.", "r²SCAN+SOC single point with band energies (8 atoms, 75 k-points, with a search for the band edges over many further k-points): 50 s on 16 vCPUs (Intel Xeon).", "Together these used 21 vCPU-minutes."]}}